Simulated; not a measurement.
{"formula": "TbIr2B2", "space_group": "Fddd", "property": "Mössbauer parameters", "of": {"nucleus": "193Ir"}, "method": {"name": "r²SCAN", "program": "our DFT code", "known_error": "These runs use's own PAW data, which differ from the ground state's."}, "notes": ["Spin–orbit coupling is left out, which can move the gradients at and beside Ir. In our tests it moved some heavy elements' by next to nothing, and Bi's in Bi₂Se₃ by over half.", "The remaining notes are on the crystal's structure and ground state.", "Tb is calculated as trivalent, with its 4f electrons held in the core, so their moment and levels are left out. Its PAW file is pslibrary's, regenerated with an added f projector that was set by agreement with VASP.", "The ground state's values with spin–orbit coupling are our DFT code's without it, plus the changes that VASP finds in r²SCAN, since our DFT code can't add it with our PAW files that hold 4f electrons in the core."], "values": {"sites": {"Ir": {"isomer_shift_mm_per_s": 1.03, "quadrupole_splitting_mm_per_s": 3.72, "Vzz_1e21_V_per_m2": 24.1, "asymmetry": 0.04, "Vzz_axis": "at 66° to its shortest bond (to B)"}}}, "structure": {"origin_choice": 2, "cell": {"a": 5.824, "b": 9.281, "c": 10.784}, "sites": [["Tb", "8a", 0.125, 0.125, 0.125], ["Ir", "16g", 0.125, 0.125, 0.4971], ["B", "16f", 0.125, 0.4444, 0.125]], "relaxed_in": "r²SCAN", "starting_structure": "a calculated one from the Materials Project"}, "ground_state": {"method": "r²SCAN", "program": "our DFT code", "energy_above_hull_meV_per_atom": 0, "magnetic_order_without_4f_moments": "none"}, "notes_on_the_results": {"notes": ["The parameters are for atoms at rest. Velocities are for the γ ray of 73 keV. The splitting has the sign of eQVzz, for the ground level's tabulated quadrupole moment Q of +751 mb (Stone, IAEA, INDC(NDS)-0833, 2021).", "By Löwdin's projections in our DFT code, Ir's d orbitals hold 7.84 electrons, and dxy + dx²−y² − (dxz + dyz)/2 − dz² is −0.29, with z along the axis of Vzz. These counts move charge from anions to cations, so they compare only between sites with like neighbours, and to about 0.03 electron. A positive imbalance makes Vzz more positive, but uneven p orbitals, which aren't counted, often outweigh it.", "The isomer shift is against Ir metal, from the density at the nucleus by a straight line that is fitted to the measured shifts of 7 sites. So few sites make the known error itself unsure, and five of them are complex ions, which we calculated in salts of our own choice. Any hyperfine field from the 4f moments of Tb is left out."]}, "run_times": {"this_property": ["Our DFT code, r²SCAN single point with electric field gradients (10 atoms, 2,880 k-points): 90 s on 4 vCPUs (Intel Xeon).", "Our DFT code, r²SCAN single point with electric field gradients on a coarser k-mesh as a check (10 atoms, 1,372 k-points): 92 s on 4 vCPUs (Intel Xeon).", "Our DFT code, r²SCAN single point (10 atoms, 9×9×9 k-mesh): 26 s on 4 vCPUs (AMD EPYC).", "Together these used 14 vCPU-minutes."]}}